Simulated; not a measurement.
{"formula": "HfTiMoNi", "space_group": "F-43m", "property": "plasma frequency and Fermi velocity", "method": {"name": "r²SCAN", "program": "The DFT code and BoltzTraP2 26.3.1", "known_error": "In our tests on 28 metals, its plasma frequencies missed the measured ones by 13% in the median and were mostly too high, most of all in the magnets Fe and FeSn, at 1.7 and 2.6 times the measured."}, "notes": ["BoltzTraP2 interpolated the bands from 286 irreducible k-points. The sums over the Fermi surface are at 300 K, without spin–orbit coupling. The plasma frequency is Drude's, unscreened. All electrons are taken to have one mean free path λ, which isn't calculated. Correlations that make electrons heavier are left out."], "structure": {"cell": {"a": 6.302}, "sites": [["Hf", "4a", 0, 0, 0], ["Ti", "4b", 0.5, 0.5, 0.5], ["Mo", "4c", 0.25, 0.25, 0.25], ["Ni", "4d", 0.75, 0.75, 0.75]], "relaxed_in": "r²SCAN", "starting_structure": "a calculated one from the Alexandria database"}, "values": {"plasma_frequency_eV": 3.3, "rms_fermi_velocity_1e5_m_per_s": 3.71, "resistivity_times_mean_free_path_1e-16_ohm_m2": 17.8}, "ground_state": {"method": "r²SCAN", "program": "dft", "energy_above_hull_meV_per_atom": 80, "magnetic_order": "none"}, "notes_on_the_results": {"notes": ["On their own k-mesh, these sums have 0.48 states per eV and atom at the Fermi level."]}, "run_times": {"this_property": ["r²SCAN single point with band energies, 5 runs (4 atoms, 9×9×9 k-mesh): from 8 s (bands at 120 k-points) to 36 s (bands at 320 k-points) on 4 vCPUs, summing to 90 s.", "BoltzTraP2, band interpolation and Boltzmann transport, 3 runs (4 atoms, 4 bands): from 4 s (56 irreducible k-points) to 4 s (286 irreducible k-points) on 4 vCPUs (AMD EPYC), summing to 12 s.", "Together these used 6.8 vCPU-minutes."]}}